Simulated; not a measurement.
{"material": "amorphous SiO₂/largely crystalline HfO₂ with an oxide layer of 75% Lu and 25% Rb", "family": "dipole layers between amorphous silica and largely crystalline hafnia", "design": {"dopant": "Rb", "codopant": "Lu", "share": 75}, "added_cations_1e14_per_cm2": {"Lu": 5.44, "Rb": 1.81}, "method": "Learned potentials made this structure. NEP89 quenched the two films, and PET-MAD relaxed them, and then, with every mass set to 25 u, melted the middle of the stack at 5000 K, held it at 3200 K for 4.5 ps, cooled it to 1400 K in 9 ps and then to 100 K, and relaxed it. r²SCAN at 500 eV (PAW, Γ point, dipole correction) then relaxed it for up to 12 steps, towards 0.12 eV/Å. Atoms tagged 0 stayed where the potentials put them, and those tagged 2 moved as one body. The undoped stacks' and crystalline oxides' values were calculated beforehand in the DFT code, with the same PAW files. A threshold shift is the vacuum step of a blank, which is the same stack with a layer of HfO₂, less this stack's.", "check_against_measurements": "This method missed its check: for six elements, differences between mean shifts were 0.32 V off, where 0.25 was allowed and predicting no change gives 0.44. That supports a large change's direction, and not its size. The other quantities are unchecked. No measured shift was compared for Lu. No measured shift was compared for Rb.", "limits": "There is no silicon channel, gate metal or fixed charge, and the layer was put at the interface by hand. The potentials have no explicit long-range electrostatics. PET-MAD's energies favour large dipoles more than r²SCAN's do, so it probably exaggerates differences between layers. The slab's free faces can set its gap. The melt's height is fixed by an assumed volume for each oxide, which the added thickness mostly repeats.", "note": "This is one small glass. Its step scatters from glass to glass by 0.6 to 1.2 V, depending on the layer, so only the mean of many is a prediction. A state's shares are as the DFT code divides it among the atoms, and another division would give other shares.", "zero_of_the_shifts": "The blank only adds HfO₂ to HfO₂, which should shift nothing, yet its vacuum step lies 0.26 ± 0.05 V from that of the stack with no layer, for an unknown cause. So the zero of these shifts is unsure by about that much, and those from the blank were mostly more negative than the measured ones.", "threshold_shift_of_all_cells_V": {"mean": -0.663, "standard_error": 0.092, "cells": 127, "mean_from_the_stack_with_no_layer": -0.401}, "r2SCAN": {"vacuum_step_hafnia_less_silica_eV": -0.829, "slab_gap_eV": 3.873, "highest_filled_state_shares": {"Si": 0.0, "O": 0.84, "Hf": 0.01, "Lu": 0.15, "Rb": 0.0}, "lowest_empty_state_shares": {"Si": 0.0, "O": 0.4, "Hf": 0.6, "Lu": 0.0, "Rb": 0.0}, "threshold_shift_V": -0.589, "largest_force_left_eV_per_angstrom": 0.106, "dopants": {"Lu": {"effective_coordination_number": 4.95, "oxygen_bond_angstrom": 2.184, "share_of_its_oxygens_on_Si": 0.59, "share_of_its_oxygens_on_Hf": 0.45}, "Rb": {"effective_coordination_number": 6.59, "oxygen_bond_angstrom": 2.975, "share_of_its_oxygens_on_Si": 0.71, "share_of_its_oxygens_on_Hf": 0.29}}, "Si_O_Si_bridges": 40, "oxygens_on_one_Si": 16, "O_O_bonds": 0}, "structure_from_the_learned_potentials": {"cell_angstrom": [10.5, 10.5, 29.0], "elements": "Si O O Si Si Si Si O O Si Si O Si O O O O O O Si O O Si O O O O Si O Si O Si O O O O O O Si O O O Si O Si O Si Si O Si O Si Si O O Si O O O O O O O Si O Si O O O O O O O O O Hf Hf Hf O O O Hf O Hf O Hf O Hf Hf Hf O O O Hf O O Hf Hf O O Hf Hf O O O Hf O O Hf O O Hf O O O O O Hf Hf O O Hf O O Hf O O Hf Hf O O O O O O O O O O O Hf O O O O O Lu Lu O O Lu O O Lu O Rb Rb Lu O O Lu O", "tags": "000110000011010101110110011001011111011101001111100011011110010010101010121212222212222122112112112121211122111211212122112212222111211211211122111111111111111111", "positions_angstrom": [[0.76, 0.581, 5.862], [4.452, 4.374, 8.028], [8.65, 3.185, 6.751], [1.554, 0.547, 12.706], [9.081, 5.797, 9.824], [4.683, 7.5, 6.562], [5.706, 1.906, 5.955], [0.191, 9.733, 6.569], [2.17, 0.05, 5.21], [8.631, 1.666, 6.162], [6.53, 10.212, 10.538], [3.762, 7.299, 10.838], [9.533, 9.768, 7.711], [10.44, 5.756, 13.621], [4.379, 6.017, 5.949], [8.104, 4.355, 13.695], [1.183, 1.844, 6.787], [3.097, 0.349, 12.118], [8.218, 2.053, 12.373], [5.803, 1.181, 15.034], [5.341, 3.475, 5.69], [5.6, 9.99, 9.196], [4.662, 4.106, 11.878], [3.704, 10.429, 7.465], [3.813, 7.754, 7.917], [7.877, 0.426, 10.103], [10.213, 6.918, 9.573], [9.352, 4.511, 7.355], [2.787, 3.875, 6.051], [8.934, 5.575, 13.02], [4.206, 8.718, 5.571], [7.267, 3.098, 13.052], [10.206, 9.683, 9.17], [4.383, 5.47, 12.659], [4.201, 1.243, 15.353], [8.743, 9.632, 13.805], [7.197, 1.58, 5.412], [6.944, 8.978, 11.463], [3.196, 4.434, 9.064], [6.292, 2.502, 14.21], [8.646, 0.603, 7.404], [4.026, 4.295, 10.41], [1.56, 3.396, 6.999], [2.054, 3.38, 8.544], [3.046, 7.366, 9.354], [1.498, 9.685, 13.593], [0.262, 8.402, 10.022], [4.143, 1.324, 11.364], [1.832, 8.391, 9.599], [7.62, 7.162, 7.71], [9.89, 1.242, 5.169], [4.726, 0.668, 8.495], [3.708, 6.954, 12.473], [1.507, 1.752, 13.824], [8.622, 8.436, 7.707], [0.564, 2.022, 15.132], [7.642, 6.497, 9.264], [3.969, 1.466, 9.718], [10.322, 8.671, 15.758], [9.582, 4.357, 8.951], [0.354, 4.46, 6.72], [10.298, 8.637, 11.535], [4.675, 0.869, 5.235], [4.265, 4.461, 6.404], [6.686, 1.206, 16.402], [3.661, 10.243, 5.84], [2.474, 5.874, 9.053], [8.454, 5.859, 7.126], [8.934, 5.354, 11.367], [5.608, 1.663, 7.572], [3.964, 2.682, 12.24], [6.298, 7.531, 6.823], [2.079, 3.17, 18.329], [6.59, 1.594, 23.829], [7.307, 8.928, 16.405], [5.152, 1.593, 22.303], [5.926, 1.518, 18.268], [10.408, 5.089, 22.299], [6.265, 10.342, 22.016], [9.035, 5.087, 23.767], [3.739, 6.849, 21.824], [10.402, 1.593, 22.3], [7.065, 0.06, 19.105], [5.15, 8.594, 22.309], [3.737, 10.346, 21.821], [7.738, 10.342, 23.401], [8.997, 3.333, 21.816], [4.023, 6.874, 19.602], [7.74, 6.841, 23.401], [7.741, 3.338, 23.399], [4.644, 3.127, 17.839], [9.773, 0.023, 17.838], [3.779, 8.598, 23.781], [0.907, 5.023, 18.282], [10.176, 8.65, 20.236], [8.99, 6.843, 21.816], [3.551, 10.105, 19.674], [8.928, 10.142, 19.673], [1.338, 8.594, 23.828], [7.907, 5.332, 19.338], [2.488, 6.843, 23.406], [8.772, 3.6, 19.714], [6.274, 3.341, 22.008], [1.398, 1.365, 16.412], [9.88, 1.558, 20.068], [3.729, 3.543, 19.614], [1.024, 3.341, 22.008], [6.596, 5.089, 23.829], [0.593, 1.614, 18.295], [4.725, 10.256, 18.051], [5.229, 7.086, 18.054], [2.49, 3.341, 23.402], [10.035, 3.452, 18.117], [2.592, 5.4, 19.31], [1.017, 6.843, 22.015], [5.021, 8.62, 20.215], [1.015, 10.344, 22.015], [9.126, 6.842, 19.706], [2.486, 10.344, 23.405], [9.031, 8.593, 23.771], [3.41, 4.402, 15.031], [6.243, 8.794, 18.089], [3.781, 1.594, 23.777], [3.746, 3.34, 21.82], [1.762, 5.324, 14.721], [6.266, 6.844, 22.017], [1.344, 5.09, 23.828], [10.402, 8.594, 22.301], [5.157, 5.09, 22.304], [9.608, 1.381, 15.199], [7.254, 2.735, 18.947], [10.378, 5.06, 20.186], [8.987, 10.344, 21.814], [4.941, 5.039, 20.183], [4.642, 1.633, 20.061], [6.591, 8.592, 23.831], [2.65, 8.347, 19.095], [1.607, 6.027, 16.557], [1.338, 1.596, 23.83], [7.876, 8.28, 19.163], [8.914, 10.032, 15.836], [1.935, 0.62, 19.271], [3.784, 5.092, 23.773], [9.031, 1.588, 23.774], [0.511, 0.854, 11.577], [10.382, 6.758, 18.188], [3.137, 2.806, 16.288], [10.459, 8.102, 13.611], [5.854, 10.258, 14.276], [2.274, 6.821, 13.256], [3.59, 9.656, 14.461], [8.278, 6.988, 13.415], [0.821, 3.612, 15.397], [6.788, 8.516, 13.451], [5.628, 0.73, 11.494], [6.635, 4.966, 16.702], [7.234, 2.94, 9.536], [9.068, 0.218, 11.826], [4.611, 8.039, 13.272], [6.254, 3.823, 11.936], [1.383, 8.191, 17.216], [2.94, 8.663, 16.036]]}, "structure_after_r2SCAN": {"cell_angstrom": [10.5, 10.5, 29.0], "elements": "Si O O Si Si Si Si O O Si Si O Si O O O O O O Si O O Si O O O O Si O Si O Si O O O O O O Si O O O Si O Si O Si Si O Si O Si Si O O Si O O O O O O O Si O Si O O O O O O O O O Hf Hf Hf O O O Hf O Hf O Hf O Hf Hf Hf O O O Hf O O Hf Hf O O Hf Hf O O O Hf O O Hf O O Hf O O O O O Hf Hf O O Hf O O Hf O O Hf Hf O O O O O O O O O O O Hf O O O O O Lu Lu O O Lu O O Lu O Rb Rb Lu O O Lu O", "tags": "000110000011010101110110011001011111011101001111100011011110010010101010121212222212222122112112112121211122111211212122112212222111211211211122111111111111111111", "positions_angstrom": [[0.76, 0.581, 5.862], [4.452, 4.374, 8.028], [8.65, 3.185, 6.751], [1.664, 0.499, 12.544], [9.109, 5.812, 9.78], [4.683, 7.5, 6.562], [5.706, 1.906, 5.955], [0.191, 9.733, 6.569], [2.17, 0.05, 5.21], [8.631, 1.666, 6.162], [6.597, 10.183, 10.46], [3.925, 7.301, 10.754], [9.533, 9.768, 7.711], [10.602, 5.726, 13.492], [4.379, 6.017, 5.949], [8.287, 4.282, 13.599], [1.183, 1.844, 6.787], [3.239, 0.342, 12.043], [8.385, 2.017, 12.201], [5.994, 1.146, 14.849], [5.341, 3.475, 5.69], [5.597, 9.973, 9.168], [4.827, 4.099, 11.822], [3.704, 10.429, 7.465], [3.813, 7.754, 7.917], [7.935, 0.368, 9.958], [10.249, 6.905, 9.446], [9.352, 4.511, 7.355], [2.787, 3.875, 6.051], [9.076, 5.546, 12.959], [4.206, 8.718, 5.571], [7.445, 3.06, 12.899], [10.248, 9.665, 9.148], [4.667, 5.507, 12.556], [4.408, 1.209, 15.234], [8.894, 9.622, 13.653], [7.197, 1.58, 5.412], [7.04, 8.969, 11.397], [3.207, 4.418, 9.078], [6.461, 2.482, 14.055], [8.646, 0.603, 7.404], [4.036, 4.264, 10.422], [1.56, 3.396, 6.999], [2.054, 3.38, 8.544], [3.096, 7.348, 9.348], [1.619, 9.652, 13.446], [0.307, 8.358, 9.959], [4.277, 1.349, 11.334], [1.888, 8.368, 9.628], [7.62, 7.162, 7.71], [9.89, 1.242, 5.169], [4.726, 0.668, 8.495], [3.902, 6.943, 12.374], [1.577, 1.751, 13.599], [8.622, 8.436, 7.707], [0.697, 2.016, 14.945], [7.655, 6.504, 9.261], [4.008, 1.497, 9.706], [10.455, 8.674, 15.617], [9.582, 4.357, 8.951], [0.354, 4.46, 6.72], [10.318, 8.548, 11.465], [4.675, 0.869, 5.235], [4.265, 4.461, 6.404], [6.944, 1.102, 16.176], [3.661, 10.243, 5.84], [2.495, 5.863, 9.08], [8.454, 5.859, 7.126], [9.018, 5.379, 11.319], [5.608, 1.663, 7.572], [4.149, 2.682, 12.252], [6.298, 7.531, 6.823], [2.281, 3.084, 18.125], [6.806, 1.517, 23.563], [7.423, 8.856, 16.096], [5.367, 1.516, 22.038], [6.126, 1.436, 18.036], [10.623, 5.011, 22.033], [6.48, 10.265, 21.751], [9.25, 5.01, 23.502], [3.954, 6.771, 21.558], [10.618, 1.515, 22.034], [7.243, -0.047, 18.863], [5.365, 8.517, 22.043], [3.952, 10.269, 21.555], [7.953, 10.264, 23.135], [9.212, 3.256, 21.55], [4.244, 6.785, 19.333], [7.956, 6.763, 23.136], [7.956, 3.26, 23.133], [4.865, 3.061, 17.596], [9.931, -0.004, 17.614], [3.994, 8.521, 23.515], [1.118, 4.939, 18.037], [10.376, 8.57, 19.964], [9.206, 6.766, 21.551], [3.768, 10.014, 19.415], [9.109, 10.064, 19.428], [1.554, 8.516, 23.562], [8.102, 5.238, 19.123], [2.703, 6.766, 23.14], [8.986, 3.519, 19.459], [6.489, 3.264, 21.742], [1.576, 1.317, 16.169], [10.12, 1.478, 19.838], [3.95, 3.475, 19.363], [1.239, 3.263, 21.742], [6.811, 5.012, 23.563], [0.79, 1.536, 18.07], [4.927, 10.169, 17.788], [5.43, 6.992, 17.772], [2.705, 3.263, 23.137], [10.24, 3.377, 17.87], [2.816, 5.319, 19.051], [1.232, 6.765, 21.749], [5.249, 8.529, 19.944], [1.23, 10.266, 21.749], [9.316, 6.762, 19.44], [2.701, 10.267, 23.139], [9.246, 8.516, 23.506], [3.576, 4.335, 14.772], [6.434, 8.702, 17.826], [3.996, 1.516, 23.512], [3.961, 3.262, 21.554], [1.942, 5.294, 14.54], [6.481, 6.766, 21.752], [1.559, 5.013, 23.563], [10.617, 8.516, 22.035], [5.372, 5.013, 22.039], [9.735, 1.398, 15.05], [7.5, 2.596, 18.712], [10.605, 4.992, 19.924], [9.202, 10.266, 21.549], [5.163, 4.964, 19.925], [4.864, 1.554, 19.807], [6.806, 8.515, 23.566], [2.862, 8.258, 18.87], [1.844, 6.001, 16.363], [1.553, 1.519, 23.564], [8.101, 8.201, 18.844], [9.04, 10.041, 15.658], [2.152, 0.505, 18.976], [3.999, 5.014, 23.508], [9.246, 1.51, 23.508], [0.648, 0.741, 11.378], [10.544, 6.649, 17.912], [3.31, 2.775, 16.077], [10.603, 8.064, 13.528], [5.994, 10.264, 14.046], [2.45, 6.765, 13.094], [3.724, 9.667, 14.307], [8.417, 6.928, 13.432], [0.988, 3.597, 15.239], [6.947, 8.478, 13.41], [5.766, 0.767, 11.397], [6.894, 4.89, 16.424], [7.305, 2.88, 9.447], [9.184, 0.131, 11.649], [4.758, 8.046, 13.186], [6.423, 3.802, 11.8], [1.534, 8.14, 17.043], [3.075, 8.605, 15.838]]}, "run_times": ["melt and quench of 2 cells with the learned potential PET-MAD, 64 runs (162 atoms): 2,003 to 5,338 s each on 4 vCPUs (AMD EPYC, Intel Xeon).", "r²SCAN relaxation, 128 runs (162 atoms): 145 to 901 s each on 16 vCPUs (AMD EPYC, Intel Xeon).", "HSE06 single point, 4 runs (162 atoms): 586 to 920 s each on 16 vCPUs (AMD EPYC, Intel Xeon)."]}